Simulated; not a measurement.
{"formula": "CsBa2(N3)5", "space_group": "Pnma", "property": "refractive index and optical absorption", "method": {"name": "r²SCAN by independent particles, moved to HSE06's gap, without excitons, local fields, phonons or spin–orbit coupling", "program": "dft", "known_error": "In our tests on 54 crystals with direct gaps over 1.2 eV, it missed the refractive index measured below the gap by 3% on average, while Abbe numbers were about a quarter too high, and absorption near the edge was often only half the measured."}, "notes": ["Local fields, which are strong in a molecule or a molecular ion, would lower the index most along its bonds, and can halve the birefringence.", "The remaining notes are on the crystal's structure and ground state.", "r²SCAN makes azides too stable beside N₂. So an azide can seem stable though the real one would release energy by giving off N₂.", "The gap in r²SCAN is typically 20 to 30% too narrow, by our tests."], "structure": {"cell": {"a": 12.886, "b": 10.988, "c": 8.915}, "sites": [["Cs", "4c", 0.0163, 0.25, 0.1105], ["Ba", "8d", 0.1779, 0.0109, 0.5536], ["N", "4c", 0.0838, 0.25, 0.5306], ["N", "4c", 0.2097, 0.25, 0.8406], ["N", "4c", 0.2489, 0.25, 0.2876], ["N", "4c", 0.4083, 0.25, 0.0404], ["N", "4c", 0.4958, 0.25, 0.0039], ["N", "8d", 0.0233, 0.5042, 0.3182], ["N", "8d", 0.0641, 0.5375, 0.2072], ["N", "8d", 0.1055, 0.5672, 0.0965], ["N", "8d", 0.2088, 0.1431, 0.8413], ["N", "8d", 0.2517, 0.6433, 0.7876]], "relaxed_in": "r²SCAN", "starting_structure": "a measured one from the Crystallography Open Database"}, "values": {"refractive_index_at_long_wavelengths": 1.83, "electronic_permittivity": 3.34, "refractive_index_at_589_nm": 1.87, "refractive_index_at_589_nm_by_polarisation": {"along a": 1.81, "along b": 1.97, "along c": 1.84}, "birefringence_at_long_wavelengths": 0.144, "birefringence_at_589_nm": 0.159, "abbe_number": 26, "onset_of_direct_absorption_at_1_per_μm_eV": 5.41, "onset_above_band_gap_eV": 0.22, "onset_of_direct_absorption_at_10_per_μm_eV": 5.6, "direct_absorption_at_589_nm_per_μm": 0, "efficiency_of_an_ideal_solar_cell_0.5_μm_thick_by_direct_absorption_percent": 0.0}, "ground_state": {"method": "r²SCAN", "program": "dft", "energy_above_hull_meV_per_atom": 43, "magnetic_order": "none"}, "notes_on_the_results": {"notes": ["Every transition is moved up by 0.84 eV, which makes the least direct gap 5.19 eV, as in HSE06. That is also its band gap.", "The transition across r²SCAN's least direct gap, at Γ, is weak: its Kane energy 2|p|²/m is 0.03 eV, as a mean over polarisations (0.00 along a, 0.09 along b and 0.00 along c). The first transition at that point whose mean Kane energy is 1 eV or more lies 0.45 eV higher.", "Some polarisation reaches 1 per μm at 5.36 eV, and at 5.50 eV all of them do, a spread of 0.15 eV. By axis, it is first reached at 5.50 eV along a, 5.36 eV along b and 5.46 eV along c.", "Up to 12 eV, the mean ε₂, smoothed by 0.1 eV, has peaks of 9.5 at 6.7 eV and 1.4 at 9.1 eV.", "The onsets share the error of HSE06's gap. In our tests on crystals other than halides to which it gave 4 to 6 eV, HSE06 missed 14 measured band gaps by 0.4 eV on average, nearly always too narrow, and 28 edges of absorption by as much, either way."]}, "run_times": {"this_property": ["HSE06 single point with band energies (72 atoms, 4 k-points, bands at 6 k-points): 70 s on 32 vCPUs (Intel Xeon).", "r²SCAN single point with independent-particle optics (72 atoms, 16 k-points, 498 bands, k·p interpolation between the k-points): 2.5 min on 16 vCPUs (Intel Xeon).", "r²SCAN single point with independent-particle optics (72 atoms, 16 k-points, 1 k-point for the optics, 175 empty bands): 98 s on 16 vCPUs (Intel Xeon).", "Together these used 1.7 vCPU-hours."]}}